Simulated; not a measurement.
{"formula": "Zr5CuSn3", "space_group": "P6_3/mcm", "property": "surface energy and work function", "of": {"face": "(0 0 0 1)", "termination": "half a plane of Zr2Cu, with Zr3Sn3 at 1.47 Å beneath it as cut"}, "method": {"name": "r²SCAN on a slab", "program": "dft", "known_error": "In our r²SCAN tests, work functions were 0.2 eV too low on average and up to 0.7 (37 faces of 16 crystals), and five elements' mean surface energies within 21% of measurement; compounds' are untested."}, "notes": ["The surface stress is rough: in our test on one face of a metal, it went from 0.8 to 1.9 N/m with the mesh and the thickness.", "The cut leaves half of one plane on each side, and a face that ends in a whole plane can have very different values.", "The cut breaks 21.6 Zr–Zr (2.93 to 3.71 Å), 18.5 Zr–Sn (3.06 to 3.13 Å), 4.6 Sn–Sn (3.53 Å), 4.6 Zr–Cu (2.70 Å) and 1.5 Cu–Cu (2.93 Å) bonds per nm², for the two new faces together.", "The slab is bare and stoichiometric. A learned potential (PET-OMat) chose its cut and starting positions, from which r²SCAN relaxed it. A reconstruction may have been missed, and no other thickness was tried.", "The values leave out spin–orbit coupling."], "structure": {"cell": {"a": 8.651, "c": 5.869}, "sites": [["Zr", "4d", "1/3", "2/3", 0], ["Zr", "6g", 0.2616, 0, 0.25], ["Cu", "2b", 0, 0, 0], ["Sn", "6g", 0.6136, 0, 0.25]], "relaxed_in": "r²SCAN", "starting_structure": "a calculated one from the Materials Project", "slab": {"atoms": 72, "thickness_A": 11.7, "surface_cell": {"a": 8.65, "b": 14.98, "gamma": 90.0}}}, "values": {"surface_energy_J_per_m2": 1.59, "work_function_eV": 3.44, "tensile_surface_stress_averaged_over_directions_N_per_m": 1.4, "outer_atoms_move_out_from_slab_middle_A": {"Zr": -0.21, "Cu": -0.27}}, "ground_state": {"method": "r²SCAN", "program": "dft", "energy_above_hull_meV_per_atom": 0, "magnetic_order": "none"}, "notes_on_the_results": {"notes": ["Another cut of this face gives 1.62 J/m², as the mean of its two sides.", "Another cut of this face gives 1.6 J/m², as the mean of its two sides."]}, "run_times": {"this_property": ["The learned potential PET-OMat, first guess at the structure, which DFT may not use (18 atoms): 10 s on 4 vCPUs (Intel Xeon).", "The learned potential PET-OMat, screening and relaxations of candidate slabs, 3 runs (at most 112 atoms): from 58 s (1 face) to 4.6 min (11 faces) on 16 vCPUs, summing to 7.4 min.", "r²SCAN relaxation in a fixed cell (36 atoms, 35 k-points, cell with vacuum, 6 steps): 2.9 min on 4 vCPUs (Intel Xeon 6975P-C).", "r²SCAN relaxation in a fixed cell, 5 runs (cell with vacuum): from 51 s (36 atoms, 25 k-points, 6 steps) to 9.3 min (108 atoms, 12 k-points, 8 steps) on 16 vCPUs (Intel Xeon), summing to 27 min.", "r²SCAN single point, 8 runs: from 16 s (18 atoms, 588 k-points) to 6.8 min (108 atoms, 24 k-points, cell with vacuum) on 16 vCPUs, summing to 20 min.", "r²SCAN single point (18 atoms, 630 k-points): 2.9 min on 4 vCPUs (Intel Xeon Platinum 8488C).", "r²SCAN single point (36 atoms, 336 k-points): 6 s on one H100 GPU.", "Together these used 15 vCPU-hours and 6 s of an H100.", "These runs were for 6 cuts of its faces together."]}}